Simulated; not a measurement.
{"formula": "Sr2GaRuO6", "space_group": "C2/m", "property": "magnetocrystalline anisotropy and orbital moments", "method": {"name": "r²SCAN with spin–orbit coupling, in the projected form, by second variation", "program": "dft", "known_error": "On insulators with first-row d³ or high-spin d⁵ ions in our tests, it missed the measured anisotropy by up to 0.35 meV per magnetic atom. On eight of those in the DFT code, second variation missed by up to 0.13 meV, which was half of that crystal's measured value, and gave the wrong sign for one with a tiny anisotropy. r²SCAN has no unique form for spins that can tilt. On 60 random magnets with small cells, in the DFT code but with older PAW data and coarser k-meshes, the spin–orbit part in its multicollinear form, which we trust less, differed from the projected form's by a median of 21%, and had the other sign for 6. In the projected form, second variation came within 10% of self-consistent runs for 56 of the 58 of those that had both."}, "notes": ["These values belong to the calculated collinear order, which may well not be the real one, and another order would have others.", "With 4d and 5d ions we have set three insulators against measurements, whose sizes are uncertain by a factor of two or three. For SrRu₂O₆ and NaOsO₃ r²SCAN gave the measured easy axis, but a smaller size, by up to about five times, or fifteen with canting left out. For (NH₄)₂ReF₆, with rubidium standing in for its ammonium, it gave about twice the size that a powder's susceptibility suggests, and the other sign.", "The anisotropy is for 0 K, and includes the dipolar energy. We haven't tested the orbital moments against measurements.", "An element's sites are numbered as they come in the structure.", "The remaining notes are on the crystal's structure and ground state.", "r²SCAN can choose the wrong magnetic order, or give one to a crystal that really has none."], "caution": "Some of these results are doubtful; see the notes after them.", "values": {"anisotropy_constant_MJ_per_m3": 0.26, "anisotropy_energy_meV_per_magnetic_atom": 0.19, "easy_axis": "[−0.04 1 0.50]", "hard_axis": "[−0.52 −0.88 1]", "direction_is_clear_of_the_known_error": false, "orbital_moments_μB": {"spins along [−0.04 1 0.50]": {"Ru": -0.02, "O1": 0.007, "O2": 0.002}, "spins along [0.65 −0.14 1]": {"Ru": -0.018, "O1": -0.002, "O2": 0.007}}}, "structure": {"cell": {"a": 9.542, "b": 5.508, "c": 5.549, "beta": 125.51}, "sites": [["Sr", "4i", 0.2501, 0, 0.7487], ["Ga", "2a", 0, 0, 0], ["Ru", "2d", 0, 0.5, 0.5], ["O", "4i", 0.251, 0, 0.2065], ["O", "8j", 0.0231, 0.2513, 0.2749]], "relaxed_in": "r²SCAN", "starting_structure": "a calculated one, made by putting other elements into a structure from the Materials Project or the Crystallography Open Database and relaxing it with the learned potential PET-OMat"}, "ground_state": {"method": "r²SCAN", "program": "dft", "energy_above_hull_meV_per_atom": 0, "magnetic_order": "antiferromagnetic"}, "notes_on_the_results": {"notes": ["In the calculated order, spins are opposed in 3/5 of the Ru–Ru pairs at 5.51 Å and in all at 5.55 Å. The real crystal's pattern can be another.", "Spin–orbit coupling is added to the collinear state by second variation. In r²SCAN the spin moments within atomic spheres are Ru ±1.53, O1 ±0.13, O2 ±0.12 μB. Without spin–orbit coupling, and on a rough k-mesh, the gap is about 1.0 eV.", "The easiest direction comes out as [−0.04 1 0.50]. Spins along [0.65 −0.14 1] cost 0.192 meV per magnetic atom more, and along [−0.52 −0.88 1], the hardest, 0.209. The barrier between the first two is K = 0.259 MJ/m³. In our tests on insulators semilocal functionals have missed by as much as this K, so which direction is easiest is in some doubt. The order has less symmetry than the crystal, and this is for the domain whose spins are reversed by the shortest step along [1 −1 0] and kept by that along [110].", "In meV per magnetic atom, the energy along [0.65 −0.14 1] less that along [−0.04 1 0.50] is made of +0.204 from spin–orbit coupling in second variation and −0.012 from the dipolar fields between the atoms (without a sample's shape). Half the change in each element's spin–orbit energy is Sr −0.007, Ga +0.001, Ru +0.209, O +0.002. That splits what two elements cause together equally between them, and would add up to the first part if second order were exact.", "Orbital moments are means over a site's atoms, projected on orthogonalised (Löwdin) atomic orbitals, in second variation, and positive where parallel to the atom's spin.", "The dipolar part is summed over the spin density of the run without spin–orbit coupling. It leaves out each atom's field on itself, taking an atom to be all the points that lie nearest to it.", "In its projected form, r²SCAN sees the spin density only along the direction that is being tested, so a tilt of the spins away from that direction has no exchange field.", "The finest k-mesh has 512 points, with a smearing of 0.05 eV. The directions are compared by their free energies at that smearing. The PAW data and the cutoff, of 594 eV, are the defaults of the DFT code.", "The remaining notes are on the crystal's structure and ground state.", "Without a U, the gap in r²SCAN of a compound with moments on an open d shell can be several times too narrow.", "The ground state leaves out spin–orbit coupling, which is strong on Ru, and can change or remove the moments, and with them the order and any gap."]}, "run_times": {"this_property": ["r²SCAN single point (20 atoms, 64 k-points, spin-polarised): 74 s on 4 vCPUs (Intel Xeon).", "NumPy and SciPy, dipolar sum over the spin density: 21 s on 4 vCPUs (Intel Xeon).", "r²SCAN single point with force-theorem magnetic anisotropy, continued from the converged state, 2 runs (20 atoms, 64 k-points, spin-polarised): 3.9 min and 12 min (512-point k-mesh for the non-self-consistent bands) on 4 vCPUs (Intel Xeon).", "Together these used 71 vCPU-minutes."]}}